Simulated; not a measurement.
{"formula": "CuScTe2", "space_group": "R3m", "property": "piezoelectric response", "method": {"name": "r²SCAN+rVV10, from the Berry phases and stresses of strained cells, the Born charges and the vibrations at Γ, at 0 K, with the response to a field in r²SCAN", "program": "dft", "known_error": "In our tests of r²SCAN on three crystals like wurtzite, d₃₃ was 2 to 20% from the measured one, and a soft crystal's coefficients, or those whose electrons' and atoms' parts largely cancel, can be much further off."}, "notes": ["The coefficients are the independent ones of one domain, in Voigt's notation, with x along a and y in the plane of a and b. e is for a held strain, and d for a free crystal. Both change sign in the inverted crystal.", "The remaining notes are on the crystal's structure and ground state.", "r²SCAN+rVV10 puts Cu's and Ag's filled d levels too high, so such a compound's gap is typically 0.6 to 1.1 eV too narrow, and can close.", "With spin–orbit coupling a gap in r²SCAN+rVV10 is usually too narrow, so it needn't be nearer the real one than the gap without."], "caution": "Some of these results are doubtful; see the notes after them.", "values": {"largest_longitudinal_e_C_per_m2": 0.43, "largest_longitudinal_d_pC_per_N": 9.9, "largest_shear_d_pC_per_N": 18.5, "size_of_hydrostatic_d_pC_per_N": 2.3, "largest_longitudinal_g_mV_m_per_N": 51.1, "largest_thickness_coupling_k2_percent": 1.1, "largest_shear_thickness_coupling_k2_percent": 2.5, "largest_clamped_film_e31f_C_per_m2": 0.51, "largest_harvesting_figure_GPa": 1.3, "e_C_per_m2": {"e15": 0.19, "e22": -0.31, "e31": 0.17, "e33": 0.03}, "d_pC_per_N": {"d15": 12.5, "d22": -6.8, "d31": 1.5, "d33": -0.8}, "elastic_constants_GPa": {"C11": 93.7, "C12": 39.1, "C13": 43.4, "C33": 135, "C44": 20.3, "C14": -4.8}}, "structure": {"cell": {"a": 4.172, "c": 20.705}, "sites": [["Cu", "3a", 0, 0, 0], ["Sc", "3a", 0, 0, 0.135], ["Te", "3a", 0, 0, 0.3793], ["Te", "3a", 0, 0, 0.8772]], "relaxed_in": "r²SCAN+rVV10", "starting_structure": "a guess, made by putting other elements into another crystal's structure, and relaxing or resizing it with learned potentials"}, "ground_state": {"method": "r²SCAN+rVV10", "program": "dft", "energy_above_hull_meV_per_atom": 8, "magnetic_order": "none"}, "notes_on_the_results": {"notes": ["Those differ slightly, which adds to the error of any difference between the runs, and can by itself fail a check.", "The longitudinal e is largest in size along (x, y, z) = (0.00, −0.93, 0.38), at +0.43 C/m². Of that, −0.06 comes from the electrons with the atoms held, and +0.49 from the atoms' shifts, to which the vibration at 172 cm⁻¹ (71% Sc and 23% Te, by kinetic energy) gives +0.63.", "A plate's most nearly longitudinal thickness vibration has a coupling k² of up to 1.1%, with the plate's normal along (x, y, z) = (0.00, −0.91, 0.42). Along it, the static permittivity with the cell held is 21.3, and the stiffness against stretching is 86 GPa. A shear thickness vibration's k² is up to 2.5%, with the normal along a. Its motion is along (x, y, z) = (0.00, 0.43, 0.90), with an e of 0.31 C/m² in size and a stiffness at zero field of 17.9 GPa. The static permittivity along that normal is 22.9.", "In a film that its substrate holds in the plane, the transverse coefficient e₃₁,f, which is the charge on its faces for a stretch in the plane, is up to 0.51 C/m² in size, with the film's normal along (x, y, z) = (0.00, −1.00, 0.06). With that normal, e₃₁,f is −0.51 C/m² for a stretch along (x, y, z) = (1.00, 0.00, 0.00), against −0.23 for one across that. Of the −0.51, −0.07 comes from the electrons with the atoms held, and −0.44 from the atoms' shifts, to which the vibration at 172 cm⁻¹ (71% Sc and 23% Te, by kinetic energy) gives −0.62. The harvesting figure e₃₁,f²/ε is up to 1.3 GPa, with the normal along (x, y, z) = (0.00, −1.00, 0.07), where the film's relative permittivity is 23.2.", "In size, the largest longitudinal d is 9.9 pC/N, along (x, y, z) = (0.00, −0.92, 0.39). The largest voltage coefficient g of a plate with electrodes on its faces, which is d over the free crystal's permittivity, both along its normal, is 51.1 mV m/N, along (x, y, z) = (0.00, −0.88, 0.47). The largest shear coefficient of any cut is 18.5 pC/N in size, with the field along a, and the shear in a plane that contains the field. The hydrostatic coefficient, which is the polarisation that an equal pressure on all sides gives, is 2.3 pC/N in size. For a field along the polar axis, in whichever sense gives the larger result, the least of the three principal strain coefficients is −0.8 pC/N. That is no further from zero than its error of 0.8 pC/N, so its sign isn't settled.", "Spin–orbit coupling closes the gap in r²SCAN+rVV10, so these values, which leave it out, may be far off.", "The remaining notes are on the crystal's structure and ground state.", "Spin–orbit coupling takes the ground state's density of states at the Fermi level from 0.00 to 0.05 per eV per atom."]}, "run_times": {"this_property": ["r²SCAN+rVV10 finite-difference Γ-point phonons with their ground state (4 atoms, 256 k-points): 21 s on 16 vCPUs (AMD EPYC).", "r²SCAN DFPT permittivity and Born charges with their ground state (4 atoms, 256 k-points, 1,372-point k-mesh for the density and further k-points of its own for the field's response): 1.7 min on 4 vCPUs (AMD EPYC).", "r²SCAN+rVV10 single point with Berry-phase polarisation (4 atoms, 11×11×11 k-mesh): 24 s on 4 vCPUs (AMD EPYC).", "r²SCAN+rVV10 single point with Berry-phase polarisation, 3 runs (4 atoms, 11×11×11 k-mesh): 13 to 17 s each on 16 vCPUs (AMD EPYC), summing to 47 s.", "r²SCAN+rVV10 single point with Berry-phase polarisation (4 atoms, 11×11×11 k-mesh): 39 s on 16 vCPUs (AMD EPYC).", "Together these used 37 vCPU-minutes."]}}